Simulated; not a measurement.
{"property": "capture of carriers at a defect's level", "host": "germanium", "formula": "Ge", "space_group": "Fd-3m", "defect": "Ag on a site of Ge", "symbol": "Ag_Ge", "level": "(-1/-2)", "series": ["Capture at the levels of Ag_Ge in germanium", "Capture at the (-1/-2) level of Ag_Ge in germanium, alone and with a neighbouring defect", "Capture at the (-1/-2) level of defects on a site of Ge in germanium", "Capture at the (-1/-2) level of Ag on a group-IV site, in several hosts"], "method": "Every value is calculated by DFT, and not measured, in our plane-wave PAW DFT code. Each is under its method's name: the screened hybrid HSE06; DD-r²SCAN, which is r²SCAN with a share of 1/ε∞ = 0.065 of unscreened exact exchange; the middle-range hybrid HISS; or plain r²SCAN, whose gap is too narrow. The cell has 216 sites, on the measured lattice (at 298 K, doi:10.1107/S0021889875010965), with a shifted 2×2×2 k-mesh and smooth cutoffs centred on 360 eV (HSE06 and HISS) and 420 eV (DD-r²SCAN and r²SCAN). The defect's runs and the band edges take large frozen cores for Ge. Each charge's start came from a search of many sites, shapes and spins in r²SCAN and HSE06. HSE06 relaxed those starts. To find two states that a downhill path joins, one charge's structure is then given the other charge and relaxed. Each method relaxed both states at those spins, and followed each along the line through the minima, with closed shells kept unpolarised. Lower electronic states were searched for at both minima's structures, and not at the other points. The points take a looser SCF tolerance than the default, which moved a test's energy by under 0.2 meV. Where the carrier leaves its orbital on the defect, the difference of the two curves is extended as a straight line. Levels have Kumagai and Oba's correction (Phys. Rev. B 89, 195205), and count from that method's own band edges. Cross-sections follow Alkauskas, Yan and Van de Walle (Phys. Rev. B 90, 075202), on each method's anharmonic curves. All take HSE06's electron–phonon coupling with the bands within 26 meV of the edge, uncorrected for the cell's charge, and a point charge's Sommerfeld factor at HSE06's harmonic mean mass. That analysis is by our own code. There is no spin–orbit coupling, dispersion term, vibrational entropy or narrowing of the gap by vibrations.", "lab_check": {"result": "This kind missed most of the marks that were set before it was compared with measurements. Only its levels passed. The figures are HSE06's, mostly for Si, Ge and GaN, and no gate oxide or silicon nitride was checked.", "levels": "Passed in HSE06 and DD-r²SCAN, and missed in the other two. 55 of 57 were found, and missed by 0.13 eV on average (10% of the gap), and by up to 0.67. DD-r²SCAN's missed by 0.13, HISS's by 0.18 and r²SCAN's by 0.28. Differences within a host missed by 0.14 eV, which is 90% of their mean size, though those over 0.2 eV had the right sign in 93% of pairs. The only three in oxides (Ga₂O₃ and ZnO) were all about 0.4 eV too shallow (34 to 71% of their depth). HSE06's gaps of GaN and AlN are 8% too narrow, and the other hybrids' 5 to 16% too wide. Oxides' gaps may be further off.", "relaxation_energies": "Missed. 20 were too large by 0.17 eV on average (53% of the measured mean), as an offset and not a factor, and the other hybrids' were larger still. In GaN about 0.07 eV of that comes from how the measured ones are defined. Changes within a host were good to 28%, and those over 0.1 eV had the right sign in 96% of pairs. Ten phonon energies were 37% too low, largely as they leave out the ions beyond the cell.", "light": "Missed. All 16 energies were too low, by 0.45 eV on average (17%; DD-r²SCAN's missed by 12% and HISS's by 11%) and by up to 1.3 in ZnO, though changes over 0.2 eV within a host all had the right sign. Ten widths in GaN were within 11% on average, but their order was unreliable.", "cross_sections": "Missed badly. 30 of 44 got a value. The 16 that release under three times their relaxation energy were off by a median factor of 10, and by up to 10⁵. The other 14 were off by a median factor of about 6,000, and by up to 10¹⁰ or more, nearly all too low, as were all 7 at attractive centres.", "barriers": "Missed. The cross-sections' own had a value for only 11, which missed by 0.02 eV on average, or as much as their size. Of the 16 classical barriers on the curves, 8 were under 0.1 eV, and the rest were 0.12 to 2.3 eV. So a high barrier or a small cross-section here doesn't show that the real capture is slow."}, "known_error": "A random sample, of 69 levels of 25 defects, was repeated in HSE06 in a cell about twice as large, at one k-point. In gaps over 2 eV the levels moved by 0.3% of the gap on average, the relaxation energies by 1.5% of their mean and the barriers by 5% of theirs. In narrower gaps those were 1.3%, 7% and 27%, the last mostly in a few cases. Cross-sections typically moved under twofold, but at worst by over 10⁵ (in Ge). By the later, fuller set of those repeats, about one in nine distances between the minima, and one in seven Huang–Rhys factors, moved by 10% or more. Searching 26 crossings in all coordinates changed their barriers by about 20% of their mean, and lowered 5 by over 0.1 eV. In a small cell, VASP's HSE06 repeated 172 sums of the two relaxation energies to 0.3% of their mean in the wider gaps, and to 0.5% in the narrower. In one more it ended in another electronic state, and was 55% higher. A barrier that rests on an extended curve is rough. Searching 47 defects again, with three times the random moves, found a state that was over 0.1 eV lower at 5 of their 154 stable charges (3%), all in oxides.", "definitions": "Q is the mass-weighted distance along the straight line from the higher charge's minimum (x = 0) to the lower's (x = 1). A charge's relaxation energy is its energy at the other's structure above its own minimum. Its phonon energy is from the cell's curvature along Q about that minimum, and its Huang–Rhys factor counts the phonons in its relaxation. A barrier on the curves is the least classical energy at which the two states meet, with the carrier at its band's edge. Tunnelling or a crossing off the line can make a real activation energy far lower, and a repulsive centre's field adds to it. Marcus's is (released − λ)²/4λ, for the mean relaxation energy λ, where the two are within twofold. A capture is inverted if it releases more than the final charge's relaxation energy. Light's energies are vertical ones, between the level and that band's edge. They're given where they lie in the gap and both charges keep the carrier on the defect, and don't show that it glows. A width is at half height, for a Gaussian. It takes one vibration along the line for all those in the cell, and so is narrower than they would give wherever soft and stiff ones both take part. A cross-section is for direct capture by many phonons alone, into one final structure, and is the coefficient over √(3kT/m), with the density-of-states mass. It leaves out capture through excited or hydrogen-like states, other vibrations, Auger capture and light, so a real one can be far larger. The carrier is taken to be in its band, though many oxides trap holes by themselves. A host's atom between the sites, with an empty site beside it, has sometimes just swung aside by about 1 Å, with its bonds whole. A small v is a vacancy.", "notes_with_values_in_HSE06_unless_they_name_another_method": ["Some of these results are doubtful; see the notes after them."], "band_gap_eV": {"HSE06": 0.79, "DD-r²SCAN": 0.7, "HISS": 1.06, "r²SCAN": 0.45}, "level_above_valence_band_eV": {"HSE06": 0.53, "DD-r²SCAN": 0.52, "HISS": 0.68, "r²SCAN": 0.44}, "distance_between_the_minima_u½Å": {"HSE06": 2.35, "DD-r²SCAN": 2.25, "HISS": 2.41, "r²SCAN": 1.96}, "longest_move_of_an_atom_Å": {"HSE06": 0.09, "DD-r²SCAN": 0.08, "HISS": 0.09, "r²SCAN": 0.07}, "states": [{"charge": -1, "net_spin_μB": 2, "structure_in_HSE06": "One Ag lies on a 4-fold site of Ge, with 4 Ge at 2.47 Å.", "relaxation_energy_eV": {"HSE06": 0.07, "DD-r²SCAN": 0.06, "HISS": 0.1, "r²SCAN": 0.05}, "phonon_energy_meV": {"HSE06": 11, "DD-r²SCAN": 8, "HISS": 13, "r²SCAN": 10}, "Huang_Rhys_factor": {"HSE06": 6.1, "DD-r²SCAN": 6.8, "HISS": 7.9, "r²SCAN": 4.8}}, {"charge": -2, "net_spin_μB": 1, "structure_in_HSE06": "One Ag lies on a 4-fold site of Ge, with 4 Ge at 2.44 Å.", "relaxation_energy_eV": {"HSE06": 0.08, "DD-r²SCAN": 0.07, "HISS": 0.1, "r²SCAN": 0.05}, "phonon_energy_meV": {"HSE06": 11, "DD-r²SCAN": 11, "HISS": 12, "r²SCAN": 11}, "Huang_Rhys_factor": {"HSE06": 7.2, "DD-r²SCAN": 6.6, "HISS": 8.4, "r²SCAN": 4.7}}], "electron_capture": {"reaction": "Ag_Ge(-1) + e⁻ → Ag_Ge(-2)", "centre": "repulsive", "energy_released_eV": {"HSE06": 0.26, "DD-r²SCAN": 0.18, "HISS": 0.39, "r²SCAN": 0.0}, "barrier_rests_on_an_extended_curve_in": "HSE06, DD-r²SCAN and HISS", "barrier_on_the_curves_eV": {"HSE06": 0.11, "DD-r²SCAN": 0.02, "HISS": 0.22, "r²SCAN": 0.01}, "Marcus's_barrier_eV": {"HSE06": 0.11, "DD-r²SCAN": 0.05, "HISS": 0.2, "r²SCAN": 0.01}, "emitted_light_eV": {"HSE06": 0.18, "DD-r²SCAN": 0.11, "HISS": 0.28}, "its_width_at_0_K_eV": {"HSE06": 0.07, "DD-r²SCAN": 0.08, "HISS": 0.08}, "absorbed_light_that_frees_the_carrier_eV": {"HSE06": 0.33, "DD-r²SCAN": 0.24, "HISS": 0.49, "r²SCAN": 0.05}, "doubts_on_the_cross_section": "In HSE06 the capture releases over three times its relaxation energy, where one vibration gives far too little, and other routes usually take over. The coupling is that of one of several orbitals of nearly the same energy, so the carrier's own may differ.", "direct_multiphonon_cross_section_at_300_K_cm²": {"HSE06": 4e-20, "DD-r²SCAN": 5.6e-19, "HISS": 1.4e-21, "r²SCAN": 8.4e-20}, "its_range_among_the_hybrids_in_decades": 2.6, "in_HSE06": {"coupling_eV_per_u½Å": 0.0002, "coupling_taken_at": "Ag_Ge(-2)", "Sommerfeld_factor_at_300_K": 0.17, "coefficient_at_300_K_cm³_per_s": 1e-12, "cross_section_cm²": {"150 K": 2e-21, "450 K": 1.3e-19}, "its_activation_energy_near_300_K_eV": 0.09}}, "hole_capture": {"reaction": "Ag_Ge(-2) + h⁺ → Ag_Ge(-1)", "centre": "attractive", "energy_released_eV": {"HSE06": 0.53, "DD-r²SCAN": 0.52, "HISS": 0.68, "r²SCAN": 0.44}, "barrier_rests_on_an_extended_curve_in": "DD-r²SCAN and r²SCAN", "barrier_on_the_curves_eV": {"HSE06": "not found, as the level stops moving", "DD-r²SCAN": "1.2 to 2.0, by where the extension begins", "HISS": "not found, as the level stops moving", "r²SCAN": "1.0 to 1.6, by where the extension begins"}, "Marcus's_barrier_eV": {"HSE06": 0.7, "DD-r²SCAN": 0.79, "HISS": 0.81, "r²SCAN": 0.78}, "emitted_light_eV": {"HSE06": 0.46, "DD-r²SCAN": 0.46, "HISS": 0.58, "r²SCAN": 0.39}, "its_width_at_0_K_eV": {"HSE06": 0.05, "DD-r²SCAN": 0.05, "HISS": 0.06, "r²SCAN": 0.05}, "absorbed_light_that_frees_the_carrier_eV": {"HSE06": 0.62, "DD-r²SCAN": 0.6, "HISS": 0.78}, "no_cross_section": "The curves give none."}, "agreement_between_methods": {"the_level_lies": {"in the gap's upper half": "HSE06, DD-r²SCAN, HISS and r²SCAN"}, "the_electron's_capture_is": {"inverted": "HSE06, DD-r²SCAN and HISS", "not inverted": "r²SCAN"}, "the_hole's_capture_is": {"inverted": "HSE06, DD-r²SCAN, HISS and r²SCAN"}, "range_of_λ_among_the_hybrids_as_percent_of_its_mean": 45}, "atoms_in_HSE06": {"orbital_that_takes_the_carrier": "By Löwdin's projections at x = 0.5 and one k-point, which can make like atoms differ, it has 20% on Ge1 (mostly p), 14% on Ge3 (mostly p) and 6% on Ag1 (mostly d), and 17% on the half of the atoms that is furthest from the defect.", "bonds_and_near_distances_that_change_most_Å_from_-1_to_-2": ["Ge4–Ag1 2.473 → 2.444", "Ge3–Ag1 2.473 → 2.444", "Ge2–Ag1 2.472 → 2.444", "Ge1–Ag1 2.472 → 2.444", "Ge5–Ge2 2.426 → 2.444", "Ge1–Ge6 2.426 → 2.444"], "columns": "atom | place at x = 0, in Å from the defect's middle | move to x = 1, in Å | moments at x = 0 and 1, in μB", "nearest_atoms": ["Ag1 | 0.00 0.00 0.00 | 0.00 0.00 0.00 | 0.28 0.15", "Ge1 | 1.40 1.48 1.40 | 0.05 -0.04 -0.06 | 0.16 0.08", "Ge2 | 1.40 -1.48 -1.40 | 0.05 0.04 0.06 | 0.16 0.08", "Ge3 | -1.40 -1.48 1.40 | -0.05 0.04 -0.06 | 0.16 0.08", "Ge4 | -1.40 1.48 -1.40 | -0.05 -0.04 0.06 | 0.16 0.08", "Ge5 | 0.02 -2.86 -2.84 | 0.03 0.04 0.05 | 0.02 0.02", "Ge6 | 0.01 2.86 2.84 | 0.03 -0.04 -0.05 | 0.02 0.02"]}, "curves_in_HSE06": {"columns": "x | Q in u½Å | the cell's energy in eV above its own minimum, of Ag_Ge(-1) | of Ag_Ge(-2). Brackets mark a point that the curve leaves out, as one charge's electrons are changing their state there or before it, and a dash one that wasn't obtained.", "points": ["-5.36 | -12.60 | 2.603 | –", "-3.92 | -9.21 | 1.394 | –", "-2.60 | -6.11 | 0.608 | –", "-1.33 | -3.13 | 0.155 | (0.246)", "0.00 | 0.00 | 0.000 | 0.082", "0.25 | 0.59 | 0.005 | 0.047", "0.50 | 1.18 | 0.019 | 0.021", "0.75 | 1.76 | 0.041 | 0.005", "1.00 | 2.35 | 0.068 | 0.000", "2.29 | 5.37 | 0.296 | 0.143", "3.63 | 8.53 | (0.809) | 0.601", "5.00 | 11.76 | (1.648) | 1.399", "6.46 | 15.17 | – | 2.598"]}, "host_crystal": {"primitive_cell_Å": ["0.0000 2.8289 -2.8289", "-2.8285 -2.8288 0.0000", "0.0000 2.8289 2.8289"], "supercell_matrix": [[3, 6, 3], [3, 0, 3], [3, 0, -3]], "nearest_image_Å": 17, "means_over_directions_in_HSE06": {"optical_permittivity": 15.36, "static_permittivity": 15.4}, "masses_of_one_band_and_valley_in_HSE06": {"electron": {"density_of_states": 0.21, "harmonic_mean": 0.12}, "hole": {"density_of_states": 0.39, "harmonic_mean": 0.077}}}, "notes_on_the_results": {"notes_with_values_in_HSE06_unless_they_name_another_method": ["Ag_Ge(-1) has parallel spins that are shared among several atoms, which a hybrid's single determinant may favour too much.", "In the search for starts Ag_Ge(-1) had another spin within 0.1 eV, so its spin is undecided.", "In HSE06 and HISS the level stops moving along the line before it reaches the valence band. An excited state, which an extended curve may follow, or other motions could still take it there, so this doesn't show that holes are captured slowly.", "In r²SCAN the carrier changes its orbital on the defect between the minima. The curves keep to one orbital, so barriers beyond that change are less sure."]}, "run_times": ["HSE06 relaxation and search for lower electronic states in our DFT code, 2 runs (216 atoms): 64 to 75 s each on one H200.", "HSE06 relaxation and search for lower electronic states in our DFT code (216 atoms): 61 s on one H100.", "HSE06 in our DFT code: both charges' relaxations, the points of both curves, and the searches for lower electronic states (216 atoms): 463 s on one H200.", "HSE06 relaxation of the perfect supercell, and band edges in the primitive cell, in our DFT code (216 atoms): 15 s on one H100.", "HSE06 electron–phonon couplings with the band edges in our DFT code (216 atoms): 322 s on one H200.", "DD-r²SCAN in our DFT code: both charges' relaxations, the points of both curves, and the searches for lower electronic states (216 atoms): 776 s on one H200.", "DD-r²SCAN relaxation of the perfect supercell, and band edges in the primitive cell, in our DFT code (216 atoms): 24 s on one H200.", "HISS in our DFT code: both charges' relaxations, the points of both curves, and the searches for lower electronic states (216 atoms): 483 s on one H200.", "HISS relaxation of the perfect supercell, and band edges in the primitive cell, in our DFT code (216 atoms): 36 s on one H200.", "r²SCAN in our DFT code: both charges' relaxations, the points of both curves, and the searches for lower electronic states (216 atoms): 4,007 s on 32 vCPUs (AMD EPYC).", "r²SCAN relaxation of the perfect supercell, and band edges in the primitive cell, in our DFT code (216 atoms): 103 s on 32 vCPUs (AMD EPYC)."]}